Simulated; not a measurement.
{"formula": "Ge3Si", "space_group": "P-4m2", "property": "spin–orbit splittings at the band edges", "method": {"name": "r²SCAN with spin–orbit coupling", "program": "dft", "known_error": "In our tests on 11 semiconductors with no atom heavier than tellurium, r²SCAN's split-off energies were typically 5% under the measured ones (in Carrier and Wei, arXiv:cond-mat/0403409), while its gaps are usually too narrow, and its spin splittings have had only one test against measurement (Sakano et al., arXiv:1205.3005)."}, "notes": ["The bands, and so the gap, were made self-consistent with spin–orbit coupling, with no atom moved."], "caution": "Some of these results are doubtful; see the notes after them.", "structure": {"cell": {"a": 3.967, "c": 5.604}, "sites": [["Ge", "1a", 0, 0, 0], ["Ge", "2g", 0, 0.5, 0.2557], ["Si", "1c", 0.5, 0.5, 0.5]], "relaxed_in": "r²SCAN", "starting_structure": "an ordered model of a disordered alloy, made by putting other elements into a structure from the Materials Project or the Crystallography Open Database and relaxing it with the learned potential PET-OMat"}, "values": {"r²SCAN_gap_without_the_coupling_eV": 0.56, "r²SCAN_gap_with_the_coupling_eV": 0.48, "valence_top_at": "Γ", "conduction_bottom_at": "R", "valence_split_off_energy_eV": 0.24, "valence_spin_splitting_meV": 0, "valence_spin_splitting_coefficient_α_eV_Å": "under 0.05", "conduction_spin_splitting_meV": 0, "conduction_spin_splitting_coefficient_α_eV_Å": 0.07}, "ground_state": {"method": "r²SCAN", "program": "dft", "energy_above_hull_meV_per_atom": 8, "magnetic_order": "none"}, "notes_on_the_results": {"notes": ["r²SCAN's gap with the coupling, 0.48 eV, is well under HSE06's with spin–orbit coupling, 0.83, which can make the spin splittings many times too large.", "Without the coupling, the valence edge at Γ has three levels within 48 meV. With it, the second pair of levels there lies 29 meV lower than the first, and the third 253 meV lower. That fits one threefold level which the crystal field has split, with a split-off energy of 235 meV, though the levels' orbitals weren't examined.", "Without the coupling, the conduction edge isn't a threefold level that lies clear of the other bands, so it gets no split-off energy.", "Spins at the valence edge: the band's two branches lie within 1 meV of each other. Near Γ they have no splitting that is linear in k, or one with a coefficient under 0.05 eV Å.", "Spins at the conduction edge: the band's two branches lie within 1 meV of each other. Near R they part by 2αk, with a linear coefficient α of 0.07 eV Å along [1 0 0] and next to nothing across it. The spins circle round the point at right angles to k, in Rashba's pattern. Their component along any one axis makes up at most 84% of their squared length, with each direction of k weighted by its splitting squared. By the same measure, Rashba's pattern makes up 87%. The points that are equivalent to it, or nearly, have other axes, and over them all the share is 50%.", "The remaining notes are on the crystal's structure and ground state.", "At its size, the gap in r²SCAN is typically 20 to 40% too narrow, by our tests, and can be under half the real one."]}, "run_times": {"this_property": ["r²SCAN+SOC single point with band energies (4 atoms, 245 k-points, with a search for the band edges over many further k-points): 10 s on 16 vCPUs (AMD EPYC)."]}}